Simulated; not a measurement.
{"material": "amorphous SiO₂/largely crystalline HfO₂ with an oxide layer of 75% Ce and 25% Ta", "family": "dipole layers between amorphous silica and largely crystalline hafnia", "design": {"dopant": "Ce", "codopant": "Ta", "share": 25}, "added_cations_1e14_per_cm2": {"Ce": 5.44, "Ta": 1.81}, "method": "Learned potentials made this structure. NEP89 quenched the two films, and PET-MAD relaxed them, and then, with every mass set to 25 u, melted the middle of the stack at 5000 K, held it at 3200 K for 4.5 ps, cooled it to 1400 K in 9 ps and then to 100 K, and relaxed it. r²SCAN at 500 eV (PAW, Γ point, dipole correction) then relaxed it for up to 12 steps, towards 0.12 eV/Å. Atoms tagged 0 stayed where the potentials put them, and those tagged 2 moved as one body. The undoped stacks' and crystalline oxides' values were calculated beforehand in the DFT code, with the same PAW files. A threshold shift is the vacuum step of a blank, which is the same stack with a layer of HfO₂, less this stack's.", "check_against_measurements": "This method missed its check: for six elements, differences between mean shifts were 0.32 V off, where 0.25 was allowed and predicting no change gives 0.44. That supports a large change's direction, and not its size. The other quantities are unchecked. No measured shift was compared for Ce.", "limits": "There is no silicon channel, gate metal or fixed charge, and the layer was put at the interface by hand. The potentials have no explicit long-range electrostatics. PET-MAD's energies favour large dipoles more than r²SCAN's do, so it probably exaggerates differences between layers. The slab's free faces can set its gap. The melt's height is fixed by an assumed volume for each oxide, which the added thickness mostly repeats.", "note": "This is one small glass. Its step scatters from glass to glass by 0.6 to 1.2 V, depending on the layer, so only the mean of many is a prediction. A state's shares are as the DFT code divides it among the atoms, and another division would give other shares.", "zero_of_the_shifts": "The blank only adds HfO₂ to HfO₂, which should shift nothing, yet its vacuum step lies 0.26 ± 0.05 V from that of the stack with no layer, for an unknown cause. So the zero of these shifts is unsure by about that much, and those from the blank were mostly more negative than the measured ones.", "threshold_shift_of_all_cells_V": {"mean": -0.373, "standard_error": 0.055, "cells": 120, "mean_from_the_stack_with_no_layer": -0.098}, "r2SCAN": {"vacuum_step_hafnia_less_silica_eV": -1.276, "slab_gap_eV": 1.144, "highest_filled_state_shares": {"Si": 0.0, "O": 0.95, "Hf": 0.05, "Ce": 0.0, "Ta": 0.0}, "lowest_empty_state_shares": {"Si": 0.0, "O": 0.05, "Hf": 0.0, "Ce": 0.95, "Ta": 0.0}, "threshold_shift_V": -0.576, "largest_force_left_eV_per_angstrom": 0.359, "dopants": {"Ce": {"effective_coordination_number": 5.33, "oxygen_bond_angstrom": 2.267, "share_of_its_oxygens_on_Si": 0.21, "share_of_its_oxygens_on_Hf": 0.71}, "Ta": {"effective_coordination_number": 6.18, "oxygen_bond_angstrom": 2.004, "share_of_its_oxygens_on_Si": 0.23, "share_of_its_oxygens_on_Hf": 0.54}}, "Si_O_Si_bridges": 39, "oxygens_on_one_Si": 18, "O_O_bonds": 0}, "structure_from_the_learned_potentials": {"cell_angstrom": [10.5, 10.5, 30.0], "elements": "Si Si Si O O O O O Si O O O O O O O O O Si O Si O O O Si O O O O O Si O Si O O Si Si O Si Si Si O O O Si O O O Si O O Si O Si Si O O O O O O O O Si O O O Si Si O Si Si Hf O O Hf Hf O Hf O O O O O O Hf O Hf O Hf Hf O O Hf Hf O O O O Hf O O Hf O O O O Hf Hf Hf O Hf O O O O O Hf O O O O O Hf O Hf Hf O Hf O O O Hf O Hf O O O O O Hf O O O O O O O Ce O O O O O Ce O O Ce O O Ta O O O Ce Ce Ce Ta O", "tags": "1010001100100101101101001010101101011000111101100110110100011001010110001221222122211212222212121222111211211122111121211121212211112222212111211111111111111111111111111", "positions_angstrom": [[5.416, 9.462, 10.999], [5.356, 6.507, 6.089], [5.549, 1.59, 9.395], [4.18, 5.397, 5.928], [1.628, 4.806, 5.857], [1.114, 8.47, 8.023], [3.852, 5.01, 10.563], [4.899, 2.607, 10.477], [8.049, 5.33, 6.301], [6.78, 2.412, 8.754], [10.027, 7.341, 15.108], [6.089, 2.103, 6.237], [2.906, 4.525, 8.153], [10.49, 8.645, 17.636], [0.042, 10.028, 6.225], [8.923, 10.07, 12.209], [6.277, 1.347, 13.153], [6.75, 5.894, 5.496], [2.856, 5.586, 9.397], [7.109, 3.825, 13.58], [1.043, 8.726, 6.431], [5.4, 8.146, 10.023], [2.514, 9.02, 5.872], [9.442, 9.755, 8.557], [0.778, 1.812, 9.651], [4.476, 9.098, 7.775], [1.616, 2.895, 13.841], [7.927, 3.803, 6.81], [4.599, 3.399, 12.772], [8.487, 1.21, 7.006], [0.301, 4.604, 10.482], [2.161, 1.357, 10.36], [0.017, 8.71, 9.181], [3.955, 9.918, 11.541], [3.513, 2.834, 6.216], [4.924, 4.036, 11.256], [10.296, 10.462, 11.522], [0.571, 7.324, 5.771], [4.574, 1.642, 6.589], [4.758, 7.742, 8.609], [6.916, 5.288, 12.858], [9.111, 0.253, 14.898], [5.989, 0.22, 10.102], [6.323, 9.153, 12.274], [0.358, 5.767, 6.21], [0.822, 3.399, 9.586], [0.52, 9.32, 10.591], [5.62, 6.753, 7.672], [9.351, 6.058, 8.736], [1.437, 5.752, 10.187], [9.305, 4.982, 9.934], [4.083, 9.208, 6.195], [5.826, 6.12, 13.706], [8.769, 6.798, 14.231], [9.804, 0.37, 7.429], [9.629, 7.425, 9.511], [4.896, 7.964, 5.47], [0.142, 5.61, 7.831], [4.504, 1.344, 8.193], [10.076, 1.294, 10.624], [10.216, 4.863, 14.441], [0.369, 1.413, 8.133], [4.37, 0.25, 5.771], [0.19, 3.653, 13.524], [9.456, 5.36, 5.474], [6.67, 0.119, 15.563], [3.315, 7.041, 8.776], [5.863, 2.791, 13.739], [2.163, 6.079, 17.653], [8.207, 6.273, 7.622], [3.06, 4.377, 6.529], [7.349, 2.369, 7.218], [6.85, 6.912, 18.561], [9.904, 5.141, 24.474], [6.408, 7.948, 24.529], [9.834, 7.491, 19.329], [1.158, 9.099, 24.098], [9.906, 10.391, 24.475], [8.155, 3.848, 24.103], [6.463, 0.963, 20.883], [1.156, 7.629, 22.708], [1.155, 5.105, 22.516], [2.905, 5.141, 24.469], [9.983, 1.168, 20.782], [5.264, 8.592, 18.469], [2.906, 1.265, 22.999], [8.955, 6.425, 17.782], [8.158, 9.098, 24.102], [6.403, 2.698, 24.53], [6.405, 1.262, 23.005], [1.156, 3.849, 24.097], [8.154, 2.377, 22.716], [2.891, 6.452, 20.892], [2.907, 6.515, 22.999], [7.912, 3.795, 20.56], [4.665, 10.354, 22.517], [3.879, 0.222, 17.03], [2.907, 7.951, 24.525], [4.662, 5.105, 22.518], [4.657, 3.849, 24.1], [7.283, 8.377, 16.882], [4.01, 2.732, 18.028], [9.877, 5.246, 16.395], [8.157, 7.628, 22.713], [8.185, 2.384, 19.102], [6.306, 4.878, 11.385], [8.155, 5.102, 22.519], [6.213, 7.001, 15.459], [3.695, 7.608, 19.297], [7.44, 10.209, 13.497], [4.659, 7.629, 22.711], [9.904, 1.263, 23.002], [2.799, 3.772, 20.73], [9.952, 3.722, 20.457], [8.028, 5.86, 15.365], [5.395, 6.649, 20.078], [8.156, 10.353, 22.52], [9.218, 9.069, 16.101], [6.406, 5.139, 24.476], [10.194, 9.184, 20.316], [5.815, 3.49, 20.343], [2.932, 1.058, 20.887], [1.155, 10.354, 22.515], [10.306, 2.48, 18.758], [9.909, 7.95, 24.525], [4.344, 4.845, 20.369], [4.66, 9.099, 24.1], [1.154, 2.378, 22.708], [1.232, 10.456, 20.45], [1.189, 1.671, 16.253], [9.4, 3.369, 17.001], [10.117, 6.359, 20.928], [6.408, 6.512, 23.003], [4.657, 2.379, 22.71], [9.906, 6.514, 23.001], [6.407, 10.389, 24.478], [2.908, 10.391, 24.468], [0.72, 9.727, 15.392], [2.904, 2.701, 24.523], [6.314, 0.648, 18.142], [1.133, 4.906, 20.375], [2.514, 9.198, 19.489], [9.907, 2.7, 24.527], [1.08, 6.404, 18.859], [9.761, 2.343, 13.87], [4.913, 8.518, 15.573], [3.457, 5.551, 18.532], [2.805, 0.838, 14.389], [4.674, 1.554, 19.716], [7.933, 8.345, 19.571], [7.874, 8.246, 14.372], [2.782, 7.585, 17.369], [1.157, 3.825, 18.623], [1.064, 0.86, 18.675], [3.069, 1.157, 12.296], [1.46, 5.346, 16.438], [8.332, 6.138, 12.79], [3.278, 2.46, 16.138], [0.189, 4.197, 12.011], [8.937, 0.325, 17.568], [0.579, 1.046, 14.55], [7.64, 5.417, 19.677], [5.348, 2.712, 15.273], [0.906, 0.303, 12.696], [7.723, 1.76, 16.751], [8.202, 10.473, 20.007], [1.842, 9.745, 17.191], [5.544, 9.726, 16.876], [5.837, 6.042, 17.088]]}, "structure_after_r2SCAN": {"cell_angstrom": [10.5, 10.5, 30.0], "elements": "Si Si Si O O O O O Si O O O O O O O O O Si O Si O O O Si O O O O O Si O Si O O Si Si O Si Si Si O O O Si O O O Si O O Si O Si Si O O O O O O O O Si O O O Si Si O Si Si Hf O O Hf Hf O Hf O O O O O O Hf O Hf O Hf Hf O O Hf Hf O O O O Hf O O Hf O O O O Hf Hf Hf O Hf O O O O O Hf O O O O O Hf O Hf Hf O Hf O O O Hf O Hf O O O O O Hf O O O O O O O Ce O O O O O Ce O O Ce O O Ta O O O Ce Ce Ce Ta O", "tags": "1010001100100101101101001010101101011000111101100110110100011001010110001221222122211212222212121222111211211122111121211121212211112222212111211111111111111111111111111", "positions_angstrom": [[5.464, 9.467, 10.998], [5.356, 6.507, 6.089], [5.554, 1.578, 9.385], [4.18, 5.397, 5.928], [1.628, 4.806, 5.857], [1.114, 8.47, 8.023], [3.883, 4.999, 10.54], [4.892, 2.564, 10.483], [8.049, 5.33, 6.301], [6.78, 2.412, 8.754], [10.19, 7.249, 14.812], [6.089, 2.103, 6.237], [2.906, 4.525, 8.153], [10.976, 8.357, 17.535], [0.042, 10.028, 6.225], [9.002, 10.125, 12.259], [6.226, 1.349, 13.23], [6.75, 5.894, 5.496], [2.865, 5.581, 9.393], [7.011, 3.814, 13.675], [1.043, 8.726, 6.431], [5.397, 8.145, 10.034], [2.514, 9.02, 5.872], [9.442, 9.755, 8.557], [0.84, 1.791, 9.644], [4.476, 9.098, 7.775], [1.608, 2.674, 13.583], [7.927, 3.803, 6.81], [4.554, 3.397, 12.748], [8.487, 1.21, 7.006], [0.308, 4.555, 10.402], [2.213, 1.351, 10.401], [0.017, 8.71, 9.181], [4.018, 9.947, 11.589], [3.513, 2.834, 6.216], [4.925, 4.001, 11.235], [10.396, 10.44, 11.56], [0.571, 7.324, 5.771], [4.574, 1.642, 6.589], [4.758, 7.742, 8.609], [6.933, 5.226, 12.823], [9.252, 0.085, 15.006], [6.016, 0.209, 10.078], [6.399, 9.191, 12.262], [0.358, 5.767, 6.21], [0.881, 3.375, 9.509], [0.541, 9.292, 10.592], [5.62, 6.753, 7.672], [9.351, 6.058, 8.736], [1.446, 5.717, 10.196], [9.306, 4.942, 9.888], [4.083, 9.208, 6.195], [5.857, 6.155, 13.596], [8.816, 6.786, 14.069], [9.804, 0.37, 7.429], [9.636, 7.419, 9.519], [4.896, 7.964, 5.47], [0.142, 5.61, 7.831], [4.504, 1.344, 8.193], [10.181, 1.279, 10.67], [10.293, 4.676, 14.295], [0.369, 1.413, 8.133], [4.37, 0.25, 5.771], [0.174, 3.449, 13.359], [9.456, 5.36, 5.474], [6.776, 0.197, 15.538], [3.315, 7.041, 8.776], [5.747, 2.79, 13.788], [2.44, 5.713, 17.402], [8.207, 6.273, 7.622], [3.06, 4.377, 6.529], [7.349, 2.369, 7.218], [7.23, 6.798, 18.348], [10.437, 4.769, 24.268], [6.941, 7.576, 24.324], [10.179, 7.121, 19.225], [1.691, 8.727, 23.893], [10.439, 10.019, 24.27], [8.688, 3.477, 23.897], [6.976, 0.645, 20.732], [1.689, 7.257, 22.502], [1.688, 4.733, 22.31], [3.438, 4.77, 24.264], [10.555, 0.835, 20.547], [5.575, 8.456, 18.458], [3.439, 0.894, 22.794], [9.229, 6.554, 17.413], [8.691, 8.726, 23.897], [6.936, 2.327, 24.325], [6.938, 0.89, 22.799], [1.689, 3.477, 23.892], [8.687, 2.006, 22.511], [3.37, 6.057, 20.643], [3.44, 6.144, 22.794], [8.521, 3.71, 20.329], [5.198, 9.983, 22.312], [4.233, 0.223, 17.287], [3.44, 7.58, 24.32], [5.194, 4.734, 22.312], [5.19, 3.477, 23.894], [7.465, 8.376, 16.757], [4.736, 2.742, 18.27], [10.096, 5.155, 16.167], [8.69, 7.256, 22.508], [8.693, 2.121, 18.963], [6.348, 4.766, 11.363], [8.688, 4.73, 22.314], [6.296, 7.027, 15.315], [4.103, 7.187, 19.043], [7.507, 10.225, 13.511], [5.192, 7.258, 22.506], [10.437, 0.891, 22.797], [3.348, 3.384, 20.608], [10.559, 3.41, 20.1], [8.127, 5.856, 15.229], [5.829, 6.232, 19.775], [8.688, 9.981, 22.314], [9.575, 8.824, 16.12], [6.938, 4.767, 24.271], [10.649, 8.794, 20.177], [6.522, 3.284, 20.304], [3.406, 0.638, 20.685], [1.688, 9.983, 22.31], [10.825, 2.096, 18.434], [10.442, 7.579, 24.32], [4.883, 4.405, 20.046], [5.193, 8.727, 23.895], [1.687, 2.006, 22.503], [1.716, 10.054, 20.229], [0.979, 1.803, 16.29], [9.608, 3.414, 16.992], [10.654, 5.97, 20.758], [6.94, 6.141, 22.798], [5.19, 2.008, 22.505], [10.438, 6.142, 22.796], [6.94, 10.017, 24.273], [3.44, 10.02, 24.263], [0.918, 9.619, 15.385], [3.437, 2.33, 24.318], [6.791, 0.462, 18.116], [1.726, 4.532, 20.181], [2.864, 8.724, 19.248], [10.44, 2.329, 24.322], [1.298, 5.898, 18.567], [9.779, 2.169, 13.844], [4.995, 8.565, 15.606], [3.713, 5.17, 18.301], [2.778, 0.824, 14.723], [5.199, 1.219, 19.706], [8.333, 8.14, 19.422], [7.934, 8.206, 14.258], [3.103, 7.188, 17.131], [1.898, 3.252, 18.321], [1.627, 0.472, 18.403], [3.111, 1.149, 12.35], [1.715, 5.008, 16.178], [8.364, 6.042, 12.682], [3.346, 2.379, 16.605], [0.119, 4.025, 11.882], [9.411, 0.099, 17.578], [0.71, 0.972, 14.609], [8.332, 5.37, 19.422], [5.049, 2.733, 15.251], [1.028, 0.172, 12.738], [8.163, 1.588, 16.722], [8.731, 10.22, 19.868], [2.337, 9.325, 16.931], [5.852, 9.672, 16.9], [6.008, 6.041, 16.954]]}, "run_times": ["melt and quench of 2 cells with the learned potential PET-MAD, 64 runs (169 atoms): 2,068 to 5,326 s each on 4 vCPUs (AMD EPYC, Intel Xeon).", "r²SCAN relaxation, 127 runs (169 atoms): 461 to 5,617 s each on 16 vCPUs (AMD EPYC, Intel Xeon).", "HSE06 single point, 4 runs (169 atoms): 771 to 1,297 s each on 16 vCPUs (AMD EPYC, Intel Xeon)."]}